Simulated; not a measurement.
{"formula": "Si", "crystal": "Si", "space_group": "Fd-3m", "property": "how much a point defect lowers the lattice thermal conductivity", "of": {"defect": "Er on Si's site", "site": "8a (0.125, 0.125, 0.125)", "charge": -1, "unpaired_electrons": 0, "guest's_distance_from_that_site_in_r²SCAN_Å": 0.81, "masses_amu": {"Er": 167.3, "Si": 28.1}, "1e20_per_cm3_as_percent_of_the_atoms": 0.2}, "series": ["Defects on Si's site in Si, at a charge of −1, as scatterers of heat", "Er on Si's site in Si, at each charge, as a scatterer of heat", "Er on Si's site in different crystals, at a charge of −1, as a scatterer of heat"], "method": {"programs": "VASP 6.6.1 for the forces, phono3py 4.13 for three-phonon scattering and the Boltzmann equation, FourPhonon 1.3 for four-phonon scattering, and our own scripts for the sum over the three lowest branches, isotope scattering (by Tamura's formula), relaxations, force constants and T-matrix", "steps": ["The defect's spin and starting structure were taken from a separate search of ours in VASP, among several structures. By that search's energies in r²SCAN, set against HSE06's band edges, this is its stable charge for Fermi levels from 0.67 to 1.14 eV above the valence-band top, in a gap of 1.14 eV.", "It was relaxed in r²SCAN in supercells of 64 and 216 sites, and from r²SCAN's structure in HSE06 and in PBEsol in 64, each at that method's own lattice constants, in a uniform background charge. Since one k-point can distort a defect in the small supercell, r²SCAN relaxed it there with 4 symmetric ones, and the force that one alone then leaves was taken out of the other two methods' relaxations. Its distances and stretching constants are given for the large supercell in r²SCAN, and for the small one in the other two.", "In each of those, force constants were calculated for the guest and its first neighbours, and for any far-moved or spin-bearing atoms and their neighbours, by moves of ±0.02 Å, with symmetry used for equivalent atoms. In r²SCAN's small supercell that was done for the nearest 17 atoms, out to about the second neighbours, and every method takes the outer ones' part from there. HSE06 and PBEsol take the change from the small supercell to the large one from r²SCAN. Further out, to about 11 Å, the change in the force constants comes from the defect's strain and the pure crystal's third-order constants.", "Each phonon's rate of scattering is the T-matrix's, which holds to all orders for one defect in an endless crystal (after Mingo and others, 2010). It's averaged over the defect's orientations, multiplied by the concentration, and added to the phonon's other rates. A rate that is given for a frequency is a weighted mean over the phonons within about 12% of it, each scaled to it as the fourth power (or within about 20% and as the square, for the pure crystal's). So near a sharp resonance it can be far from the rate at that very frequency. Mass and bonds interfere, so their separate parts don't add up to the whole. A resonance here is a frequency at which one scattering channel's phase shift rises through an odd multiple of π/2, where that channel scatters as strongly as it can. It may be sharp or very broad, and is counted only if the shift goes on by at least 0.1π before it falls back. The shifts are found with the crystal's spectrum smoothed over about 0.2% of its highest frequency, so a resonance that needs a sharper feature of that spectrum, such as a flat band's edge, isn't counted. In 200 tests on coarser grids of frequencies and wavevectors, 96% gave the same result within 3%. In the others the lowest resonance moved by up to 60%, or was found on only one grid.", "The pure crystal was relaxed in each method, at 0 K and with no thermal expansion. HSE06's was relaxed in r²SCAN with the hybrid's change in the forces and stress added, as found in a supercell of 64 atoms.", "Its harmonic force constants come from moving each atom by ±0.02 Å, in r²SCAN in a supercell of 216 atoms. HSE06's and PBEsol's are those, plus the method's own difference from r²SCAN in 64 atoms. Each supercell has one k-point, away from Γ, and a cutoff of 420 eV.", "Its third- and fourth-order constants were fitted to the forces in small, randomly shaken supercells, in r²SCAN and in PBEsol. HSE06 has no fit of its own. It takes r²SCAN's, with the third order multiplied by 1.02, the ratio of the two methods' cubic forces in one shaken supercell.", "The conductivity is the lattice's alone, with three-phonon, four-phonon and natural isotope scattering, and is a mean over directions unless one is named. Relaxation times were summed over a mesh of 29,791 wavevectors, except in the three lowest branches, which our own script summed over 6,000 distinct ones that crowd towards Γ. There the three- and four-phonon rates are interpolated, with the three-phonon ones near Γ calculated on meshes two and four times as fine. For longer waves than were calculated, both are taken to fall as the square of the frequency. What the full solution of the Boltzmann equation adds to the relaxation times' result was taken from a mesh of 9,261 wavevectors, and the tunnelling between branches was added."], "known_error": "This method missed our pass mark against measurements at 300 K. For 11 impurities that give few free carriers, r²SCAN's added thermal resistivity is typically off by a factor of 1.6, either way, where the mark was 1.5. The worst three are off by 2.5 to 3, and the conductivity itself typically by 22%. Of 21 pairs of their samples that differ clearly, 15 are in the right order. A twelfth impurity gave no result. It's much worse for dopants that give free carriers. For five in Si, 3C-SiC and GaN, the measured added resistivity is typically four times r²SCAN's, and can be far more, probably because the carriers' own scattering is left out. So these values aren't those of a crystal with that many free carriers. The change in the force constants is cut off beyond the nearest atoms, in every method alike. Against r²SCAN's own forces for a frozen sound wave, on ten dopants, that put the bonds' part of the scattering off by about 10% in the middle of the acoustic band, and by a typical factor of 1.5 (2.7 at worst) at the lowest frequencies tested, either way. Against published calculations of 12 defects, r²SCAN's added resistivity is within 40% for nine. For three shallow dopants it's about two to four times smaller than theirs, which we haven't explained."}, "results": {"r²SCAN": {"mean_conductivity_at_300_K_without_free_carriers_W_per_m_K": {"pure": 159, "1e17 per cm³": 156, "1e18 per cm³": 143, "1e19 per cm³": 99.5, "1e20 per cm³": 36.0, "1e21 per cm³": 9.14}, "defects_per_cm3_that_lower_it_by": {"a tenth": 1e+18, "half": 2e+19}, "with_1e20_defects_per_cm3": {"fall_at_300_K_percent": 77, "added_thermal_resistivity_at_300_K_m_K_per_kW": 21, "conductivity_at_300_K_with_part_of_the_scattering_W_per_m_K": {"the change of mass alone": 59.5, "the change of the bonds alone": 48.2}, "other_conductivities_W_per_m_K": {"at 200 K": {"pure": 285, "with_defects": 44.3}, "at 400 K": {"pure": 110, "with_defects": 31.4}, "at 600 K": {"pure": 67.1, "with_defects": 25.2}, "with boundaries that limit free paths to 20 nm, at 300 K": {"pure": 17.9, "with_defects": 11.4}, "with boundaries that limit free paths to 100 nm, at 300 K": {"pure": 46.2, "with_defects": 19.0}, "with boundaries that limit free paths to 1000 nm, at 300 K": {"pure": 95.0, "with_defects": 24.7}}, "below_which_half_of_the_heat_is_carried_by_relaxation_times_at_300_K": {"frequency_THz": {"pure": 3.1}, "free_path_nm": {"pure": 370}}, "mean_scattering_rates_of_phonons_at_300_K_per_ns": {"1 THz": {"by_their_mass_alone": 0.84, "in_the_pure_crystal": 0.95}, "1.5 THz": {"by_their_mass_alone": 6.9, "in_the_pure_crystal": 2.5}, "2 THz": {"by_their_mass_alone": 57, "in_the_pure_crystal": 5.5}, "3 THz": {"by_their_mass_alone": 220}, "4 THz": {"by_their_mass_alone": 80, "in_the_pure_crystal": 41}, "6 THz": {"by_their_mass_alone": 71, "in_the_pure_crystal": 53}}}, "lowest_resonance": {"frequency_THz": 0.98}, "the_guest's_neighbours": [{"to": "3 Si", "distance_Å": 2.77, "stretching_constant_eV_per_Å2": 6.0}, {"to": "1 Si", "distance_Å": 2.87, "stretching_constant_eV_per_Å2": 4.5}], "Si's_neighbours_in_the_pure_crystal": [{"to": "4 Si", "distance_Å": 2.36, "stretching_constant_eV_per_Å2": 7.8}], "principal_stiffnesses_against_moving_that_atom_alone_eV_per_Å2": {"Er": [5.2, 5.2, 11.2], "Si in the pure crystal": [13.8, 13.8, 13.8]}}, "HSE06": {"mean_conductivity_at_300_K_without_free_carriers_W_per_m_K": {"pure": 167, "1e17 per cm³": 164, "1e18 per cm³": 150, "1e19 per cm³": 103, "1e20 per cm³": 37.5, "1e21 per cm³": 9.66}, "defects_per_cm3_that_lower_it_by": {"a tenth": 9.6e+17, "half": 1.9e+19}, "with_1e20_defects_per_cm3": {"fall_at_300_K_percent": 78, "added_thermal_resistivity_at_300_K_m_K_per_kW": 21, "conductivity_at_300_K_with_part_of_the_scattering_W_per_m_K": {"the change of mass alone": 61.7, "the change of the bonds alone": 52.2}, "other_conductivities_W_per_m_K": {"at 200 K": {"pure": 302, "with_defects": 46.5}, "at 400 K": {"pure": 116, "with_defects": 32.6}, "at 600 K": {"pure": 70.9, "with_defects": 26.2}, "with boundaries that limit free paths to 20 nm, at 300 K": {"pure": 18.1, "with_defects": 11.5}, "with boundaries that limit free paths to 100 nm, at 300 K": {"pure": 46.6, "with_defects": 19.2}, "with boundaries that limit free paths to 1000 nm, at 300 K": {"pure": 97.0, "with_defects": 25.0}}, "below_which_half_of_the_heat_is_carried_by_relaxation_times_at_300_K": {"frequency_THz": {"pure": 3.0}, "free_path_nm": {"pure": 440}}, "mean_scattering_rates_of_phonons_at_300_K_per_ns": {"1 THz": {"by_their_mass_alone": 0.83, "in_the_pure_crystal": 0.88}, "1.5 THz": {"by_their_mass_alone": 6.7, "in_the_pure_crystal": 2.3}, "2 THz": {"by_their_mass_alone": 56, "in_the_pure_crystal": 5.0}, "3 THz": {"by_their_mass_alone": 220}, "4 THz": {"by_their_mass_alone": 80, "in_the_pure_crystal": 39}, "6 THz": {"by_their_mass_alone": 70, "in_the_pure_crystal": 56}}}, "lowest_resonance": {"frequency_THz": 1.0}, "the_guest's_neighbours": [{"to": "3 Si", "distance_Å": 2.76, "stretching_constant_eV_per_Å2": 6.2}, {"to": "1 Si", "distance_Å": 2.86, "stretching_constant_eV_per_Å2": 4.6}], "Si's_neighbours_in_the_pure_crystal": [{"to": "4 Si", "distance_Å": 2.35, "stretching_constant_eV_per_Å2": 8.1}], "principal_stiffnesses_against_moving_that_atom_alone_eV_per_Å2": {"Er": [5.2, 5.2, 11.6], "Si in the pure crystal": [14.3, 14.3, 14.3]}}, "PBEsol": {"no_result": "Relaxed in PBEsol with one k-point, it left r²SCAN's structure, so it was relaxed again with 4 symmetric ones. Its force constants, which have one k-point, then leave a distortion unstable, along which it gains under 1 meV with the symmetric ones. So that is probably the single k-point's doing, and no harmonic scattering rates can be given."}}, "structure": {"host": {"cell_in_Å": {"r²SCAN": {"a": 5.44}, "HSE06": {"a": 5.432}, "PBEsol": {"a": 5.436}}, "sites_in_r²SCAN": [["Si", "8a", 0.125, 0.125, 0.125]], "origin_choice": 2, "starting_structure": "a measured one from the Crystallography Open Database"}, "the_guest's_place_in_r²SCAN_as_fractions_of_the_cell": [0.211, 0.039, 0.211], "nearby_atoms_in_r²SCAN_in_Å_from_the_guest_with_x_along_a_and_y_in_the_plane_of_a_and_b": [["Er", 0.0, 0.0, 0.0], ["Si", 0.92, 1.85, -1.84], ["Si", -1.85, 1.85, 0.92], ["Si", -1.85, -0.92, -1.84], ["Si", 1.66, -1.66, 1.66], ["Si", -0.54, -2.28, 2.28], ["Si", 2.28, -2.28, -0.54], ["Si", 2.28, 0.54, 2.28], ["Si", -0.51, 3.22, 2.26], ["Si", -0.51, -2.26, -3.22], ["Si", -3.22, -2.26, -0.51], ["Si", -3.22, 0.51, 2.26], ["Si", 2.26, 3.22, -0.51], ["Si", 2.26, 0.51, -3.22], ["Si", 3.61, -0.86, -1.86], ["Si", 3.61, 1.86, 0.86], ["Si", 0.86, 1.86, 3.62], ["Si", 0.86, -3.61, -1.86], ["Si", -1.86, -0.86, 3.62], ["Si", -1.86, -3.61, 0.86]]}, "notes": {"on all the methods": ["These values are for this defect alone, spread at random, with no clusters or precipitates. The higher concentrations may be far more than the crystal can dissolve.", "A charged defect comes with free carriers or with other defects that balance its charge, and their own scattering is left out, as is any heat that carriers conduct. For a shallow dopant, the free carriers can scatter more than the dopant does.", "The 4f electrons of Er are held in the core, as many as Er³⁺ has.", "In r²SCAN the guest has moved 0.8 Å off the site of the Si that it replaces, so it isn't a plain substitution.", "Spin–orbit coupling is left out.", "In r²SCAN, the added resistivity at 1e20 per cm³ changes by 2.8% without the finest mesh of wavevectors, by relaxation times, and by 2.2% if the second neighbours' own force constants come from the strain alone.", "In the small supercell, one k-point leaves a force of up to 0.17 eV/Å in r²SCAN on the structure that was relaxed with several. So the defect feels its periodic images strongly there, and the other methods' differences from r²SCAN are less sure.", "The pure crystal's own force constants and scattering rates were calculated once beforehand, in 83 core-hours, which the runs below leave out.", "VASP prints its BRMIX warning once in a charged cell's first, rough run, since that starts from neutral atoms' density. That one is harmless."], "on r²SCAN": ["The guest is held so loosely that it would move by 0.18 Å (root mean square) along its softest direction at 300 K, against 0.07 Å in the pure crystal. Harmonic force constants describe that poorly, so these values are rough.", "Left free, it lost some of the symmetry of r²SCAN's structure in the small supercell, but gained only 2 meV by that. The single k-point lacks that symmetry too and is the likely cause, so it was relaxed again with the symmetry held, and that is the structure used."], "on HSE06": ["The guest is held so loosely that it would move by 0.18 Å (root mean square) along its softest direction at 300 K, against 0.07 Å in the pure crystal. Harmonic force constants describe that poorly, so these values are rough.", "Left free, it lost some of the symmetry of r²SCAN's structure in the small supercell, but gained under 1 meV by that. The single k-point lacks that symmetry too and is the likely cause, so it was relaxed again with the symmetry held, and that is the structure used."]}, "run_times": ["r²SCAN relaxation in VASP, 3 runs (64 to 216 atoms): 402 to 1,321 s each on 32 vCPUs (AMD EPYC).", "r²SCAN relaxation in VASP (64 atoms): 43 s on 16 vCPUs (AMD EPYC).", "r²SCAN force constants in VASP (64 atoms): 654 s on 16 vCPUs (Intel Xeon).", "the change in the force constants, and the supercell's stability, 8 runs: 1 to 2 s each on 4 vCPUs (AMD EPYC, Intel Xeon).", "r²SCAN force constants in VASP, 4 runs (216 atoms): 937 to 1,750 s each on 32 vCPUs (AMD EPYC, Intel Xeon).", "the T-matrix, and the Boltzmann equation in phono3py, 2 runs: 270 to 443 s each on 16 vCPUs (Intel Xeon).", "the scattering's phase shifts, for any resonances, 2 runs: 90 to 94 s each on 16 vCPUs (Intel Xeon).", "HSE06 relaxation in VASP, 3 runs (64 atoms): 173 to 2,036 s each on 16 vCPUs (AMD EPYC).", "HSE06 force constants in VASP (64 atoms): 13,433 s on 16 vCPUs (Intel Xeon).", "PBEsol relaxation in VASP, 5 runs (64 atoms): 22 to 614 s each on 16 vCPUs (AMD EPYC, Intel Xeon).", "PBEsol force constants in VASP, 5 runs (64 atoms): 221 to 634 s each on 16 vCPUs (AMD EPYC, Intel Xeon).", "PBEsol relaxation in VASP, 4 runs (64 atoms): 284 to 414 s each on 32 vCPUs (AMD EPYC, Intel Xeon)."]}